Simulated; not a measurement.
{"formula": "In2AlN3", "space_group": "Cmc2_1", "property": "point defect", "of": {"defect": "Al on In's site"}, "method": {"name": "r²SCAN supercell at one k-point, searched from several starting structures in PBEsol, corrected for its size, and set against HSE06's band edges", "program": "VASP 6.6.1, with our DFT code for the band edges and the permittivity, and pydefect 0.10.1 for the correction", "known_error": "This sort of defect wasn't checked systematically, but donors' levels deeper than 0.1 eV were 0.4 eV from measured ones on average, and anion vacancies' 0.6 eV; formation energies were 0.5 eV off for Schottky and Frenkel pairs, nearly all in halides, and a like calculation of neutral oxygen vacancies was 0.8 eV off."}, "notes": ["Charges from +2 to −2 were calculated, in a supercell of 72 atoms whose images lie 10.2 Å apart. There, at one mean-value k-point, away from Γ, VASP relaxed 15 defect structures with PBEsol, and then, with r²SCAN, the best at each charge that the defect held. A relaxation stops, often at its first step in the second functional, once it is predicted to gain under 4 meV more in the first or 8 meV in the second, and that gain is counted. One that runs out of steps may have up to 50 meV left. The size correction (after Kumagai and Oba) uses a static permittivity of 10.5 to 12.1 by axis.", "An electron that might trap itself beside it wasn't sought. Only the nearest neighbours are listed, so longer bonds may be left out.", "The remaining notes are on the crystal's structure and ground state.", "The gap in r²SCAN is typically 20 to 30% too narrow, by our tests."], "caution": "Some of these results are doubtful; see the notes after them.", "structure": {"cell": {"a": 10.206, "b": 5.874, "c": 5.442}, "sites": [["In", "8b", 0.1619, 0.1736, 0], ["Al", "4a", 0, 0.341, 0.4976], ["N", "4a", 0, 0.3681, 0.1487], ["N", "8b", 0.1512, 0.1817, 0.601]], "relaxed_in": "r²SCAN", "starting_structure": "a calculated one from the Alexandria database"}, "values": {"host_band_gap_eV": 2.06, "stable_charges": [0], "transition_levels": [], "formation_energy_with_fermi_level_at_valence_band_top_eV": {"0": 0.38}, "formation_energy_with_fermi_level_in_mid_gap_eV": 0.38, "growth_for_these_energies": {"chemical_potentials_from_elements_at_0_K_eV": {"Al": -3.06, "In": 0.0}, "in_equilibrium_with": ["the phases into which the crystal would decompose, in its place", "elemental In", "solid AlN from the Materials Project", "solid InN from the Materials Project"]}}, "ground_state": {"method": "r²SCAN", "program": "our DFT code", "energy_above_hull_meV_per_atom": 12, "magnetic_order": "none"}, "notes_on_the_results": {"notes": ["Aligned by the mean electrostatic potential, HSE06's valence-band top lies 0.55 eV below r²SCAN's, and its conduction-band bottom 0.13 eV above r²SCAN's, whose gap is 1.38 eV with the supercell's settings. Unless it is said below, a deep level stays put while those edges move, so its depth changes by that edge's shift.", "The defect is neutral at every Fermi level, with no level in the gap.", "At a charge of 0, it has 4 N at 1.94 Å, where In had 4 N at 2.17 Å.", "By these energies the crystal can't form from N₂ at 1000 K and 1 bar (−1.03 eV for N), so, of the growths that its competing phases allow, the one that needs the least of that gas is taken, whether or not it is the best. These energies put the crystal 12 meV per atom above its competing phases of other formulas, which is within the functional's error, so it is taken as level with them, which narrows the chemical potentials' range or fixes them."]}, "run_times": {"this_property": ["Our DFT code, r²SCAN single point (12 atoms, 72 k-points): 8 s on 4 vCPUs (Intel Xeon Platinum 8259CL).", "Our DFT code, HSE06 single point with band energies (12 atoms, 90 k-points, bands at 1 k-point): 50 s on 16 vCPUs (AMD EPYC).", "Our DFT code, r²SCAN single point with band energies (12 atoms, 150 k-points, bands at 4 k-points): 12 s on 4 vCPUs (AMD EPYC).", "Our DFT code, r²SCAN DFPT Γ-point phonons, permittivity and Born charges with their ground state (12 atoms, 144 k-points, 576-point k-mesh for the density and further k-points of its own for the field's response): 8.1 min on 4 vCPUs (Intel Xeon 6975P-C).", "pydefect, finite-size charge corrections, 13 runs: 2 s each on 4 vCPUs (Intel Xeon), summing to 26 s.", "Its runs, timed or not, include those on the perfect crystal, and any on an element, but not those behind its hull of competing phases."]}}